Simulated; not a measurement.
{"formula": "MgPd6Sn", "space_group": "P4/mmm", "property": "orbital make-up of the electronic states", "method": {"name": "r²SCAN, with Löwdin's projections of the states", "program": "our DFT code", "known_error": "In our tests on 61 crystals, our DFT code and VASP agreed within 0.05 eV on a centre and 1 point on a share nine times in ten, but another choice of orbitals often changes a share by 10 to 60% of itself, and typically moves a centre by 0.1 eV, or by 0.3 for an early metal's d and 0.7 for a metal's p."}, "notes": ["Our DFT code projects the states on free atoms' orbitals, made orthogonal by Löwdin's method, and our own script averages over energy, so counts and shares are approximate.", "A shell's centre is the mean energy of the middle 80% of its filled states, over all its element's atoms, and its marks are the means around their 10% and 90% points. Its count includes its share of the bonds, so a formally empty shell has one too.", "Energies are from the Fermi level, and states are counted down to −12 eV, or −17 for Sn 5s and Sn 5p. A shell may have gaps between its marks, so its centre is a mean and needn't be a level. Weight in a distant band can pull a mark far out, and the centre too.", "Densities of states are of both spins, and are converged to about 5%, except beside narrow peaks and in dips. Those at the Fermi level are averaged over about 0.1 eV, so beside a steep edge they take in its tail.", "The rest of the states lies in shells that aren't named, such as most elements' outer s, or in no orbital, as between the atoms. Most metals' empty p shells aren't projected on, so their neighbours' counts and shares take in part of that weight.", "These states are calculated without spin–orbit coupling, which would split Sn 5p."], "structure": {"cell": {"a": 5.595, "c": 3.992}, "sites": [["Mg", "1a", 0, 0, 0], ["Pd", "2f", 0, 0.5, 0], ["Pd", "4k", 0.2495, 0.2495, 0.5], ["Sn", "1c", 0.5, 0.5, 0]], "relaxed_in": "r²SCAN", "starting_structure": "a calculated one from the Alexandria database"}, "values": {"filled_shells": {"Pd 4d": {"electrons_per_atom": 9.4, "centre_eV": -2.58, "lower_mark_eV": -4.4, "upper_mark_eV": -0.8}, "Sn 5s": {"electrons_per_atom": 1.4, "centre_eV": -7.54, "lower_mark_eV": -9.3, "upper_mark_eV": -0.7}, "Sn 5p": {"electrons_per_atom": 2.4, "centre_eV": -4.23, "lower_mark_eV": -5.7, "upper_mark_eV": -1.5}}, "states_at_the_fermi_level_per_eV_per_atom": 0.73, "mean_states_per_eV_per_atom_in_ranges_from_the_fermi_level": {"−1.5 to 0 eV": 1.26, "−0.3 to 0 eV": 0.96, "0 to 0.3 eV": 0.48, "0 to 1.5 eV": 0.29}, "shares_at_the_fermi_level_percent": {"Pd 4d": 75, "Sn 5s": 3, "Sn 5p": 3, "the rest": 18}, "states_at_the_fermi_level_per_eV_per_atom_of_its_element": {"Pd 4d": 0.73, "Sn 5s": 0.2, "Sn 5p": 0.16}}, "ground_state": {"method": "r²SCAN", "program": "our DFT code", "energy_above_hull_meV_per_atom": 5, "magnetic_order": "none"}, "notes_on_the_results": {"notes": ["Within 1.5 eV of the Fermi level the density of states, per eV and atom and averaged over about 0.1 eV, is highest (2.47) at the lower end of that range. Within 1.5 eV of the Fermi level it is lowest (0.16) at +0.55 eV."]}, "run_times": {"this_property": ["Our DFT code, r²SCAN single point with density of states (8 atoms, 441 k-points, 2,448-point k-mesh for the density of states): 15 s on 16 vCPUs (AMD EPYC)."]}}